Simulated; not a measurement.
{"material": "Ti₃Pd₅ on Ge(111)", "family": "metallic compounds on silicon and germanium", "design": {"semiconductor": "Ge", "face": "(111)", "contact": "Ti3Pd5"}, "name": "Ti₃Pd₅ on Ge(111)", "semiconductor": "Ge", "semiconductor_face": "(111)", "contact": "Ti3Pd5", "contact_structure": "relaxed from COD 1522190", "contact_space_group": "P4/mmm", "spin": "none, so any magnetic order is left out", "terminating_element": null, "segregated_element": null, "method": "Periodic cells of alternating semiconductor and contact, each with two interfaces and its own orientation of the contact, which takes the strain. The learned potential PET-MAD chose each cell's endings and arrangement. Our DFT code then relaxed all but the semiconductor's middle in r²SCAN (PAW, 480 eV). A barrier joins r²SCAN's Fermi level to the bulk's HSE06 band edges through the electrostatic potential in that middle, with spin–orbit coupling in the valence edge. It and the interface energy are means of the cell's two interfaces. The interface energy is against the bulk semiconductor and the strained contact, whose strain energy is the learned potential's, at the chemical potentials given, which are in the middle of any range that is left free, and against the pure element for any added atoms. That with no reservoir has each cell at the potentials that favour it least, of those that the two crystals allow. A relaxation has settled once its forces are under 0.12 eV/Å and the next step promises under 0.03 eV, or once they are under 0.35 eV/Å and two steps have gained under 0.03 eV.", "check_against_measurements": {"summary": "This method failed its comparison with measurements on such contacts. Against published barriers of 12 compound contacts on Si and Ge, half of them sputtered nitrides and most with one reading, it was 0.30 eV off (root mean square). The difference between two contacts was 0.36 eV off, which is worse than the 0.26 eV of predicting none, and had the right sign in only 7 of 18 pairs that differ by 0.2 eV or more. Three of the nitrides, including the worst miss, had an amorphous layer at the interface, which the calculation lacks, but it fails without them too. SiGe and interface energies are unchecked. So these values are this method's, and aren't known to be a real contact's.", "properties": {}}, "known_limit": "In the comparison with measurements, six of the seven contacts on Ge whose electron barriers were calculated under 0.35 eV measure 0.49 to 0.60 eV. So a low calculated electron barrier on Ge, or a high one for holes, is probably not a real contact's.", "notes": ["every interface is clean and at 0 K; the search lets the outer 3 to 4 Å of each crystal mix, which for a reactive metal can take up most or all of the contact, as that may be only 11 Å thick", "the search is short and can miss the lowest arrangement, and the barriers have no image lowering or band bending", "the k-mesh is shifted to leave out the zone's centre, so states at a band's very edge aren't sampled; a negative barrier means that the Fermi level lies in the band, and its size is rough", "VASP supplied the band edges' small steps from the k-mesh to the true extrema, and the spin–orbit shift"], "caution": "Some of these results are doubtful; see the notes after them.", "electron_barrier_eV": 0.48, "hole_barrier_eV": 0.17, "hse06_band_gap_eV": 0.65, "interface_energy_J_per_m2": -0.01, "interface_energy_with_no_reservoir_J_per_m2": 0.58, "values_are": "means over the cells", "cells_without_a_result": 0, "barrier_standard_error_eV": 0.14, "barrier_standard_error_is": "from the 0.14 eV by which such a contact's cells usually scatter", "chemical_potentials_against_the_elements_eV": {"Ge": 0.0, "Ti": -0.86, "Pd": -0.51}, "cells": [{"contact_face": "(001)", "contact_strains_percent": [6.1, 2.1], "area_angstrom2": 69.7, "formula": "Ge70Pd40Ti18", "electron_barrier_eV": 0.48, "hole_barrier_eV": 0.17, "interface_energy_J_per_m2": -0.01, "depth_of_the_deepest_atom_whose_bonding_differs_from_the_bulks_angstrom": 4.1, "k_mesh": [4, 4, 1], "largest_force_eV_per_angstrom": 0.043, "relaxation_settled": true, "thickest_mixed_layer_angstrom": 0.7, "contact_atoms": 58, "contact_atoms_over_3.6_angstrom_from_the_semiconductors": 30, "structure_from_the_learned_potential": {"lattice_angstrom": [[0.0, 6.951, 0.0], [-10.033, -3.476, 0.0], [-1.343, -3.355, 35.631]], "species": ["Pd", "Pd", "Pd", "Pd", "Pd", "Pd", "Ti", "Ti", "Ti", "Ti", "Ti", "Ti", "Pd", "Pd", "Pd", "Pd", "Pd", "Pd", "Ge", "Ge", "Ge", "Ge", "Ge", "Pd", "Pd", "Ge", "Ge", "Ge", "Ge", "Ge", "Ge", "Ge", "Ge", "Ge", "Ge", "Ge", "Ge", "Ge", "Ge", "Ge", "Ge", "Ge", "Ge", "Ge", "Ge", "Ge", "Ge", "Ge", "Ge", "Ge", "Ge", "Ge", "Ge", "Ge", "Ge", "Ge", "Ge", "Ge", "Ge", "Ge", "Ge", "Ge", "Ge", "Ge", "Ge", "Ge", "Ge", "Ge", "Ge", "Ge", "Ge", "Ge", "Ge", "Ge", "Ge", "Ge", "Ge", "Ge", "Ge", "Ge", "Ge", "Ge", "Ge", "Ge", "Ge", "Pd", "Pd", "Ge", "Ge", "Ge", "Ge", "Ge", "Pd", "Pd", "Pd", "Pd", "Pd", "Pd", "Ti", "Ti", "Ti", "Ti", "Ti", "Ti", "Pd", "Pd", "Pd", "Pd", "Pd", "Pd", "Pd", "Pd", "Pd", "Pd", "Pd", "Pd", "Ti", "Ti", "Ti", "Ti", "Ti", "Ti", "Pd", "Pd", "Pd", "Pd", "Pd", "Pd"], "cartesian_positions_angstrom": [[-4.751, 1.64, -15.017], [-1.256, 5.12, -15.013], [-4.752, 5.211, -14.988], [-1.271, 1.733, -14.99], [-8.015, -1.664, -14.904], [-8.023, 1.545, -14.918], [-3.03, 0.014, -13.912], [-2.984, 3.491, -13.921], [-6.338, 3.367, -13.853], [-9.701, 3.379, -13.843], [-9.74, -0.066, -13.557], [-6.306, -0.068, -13.549], [-1.663, 5.484, -12.308], [-4.354, 2.008, -12.309], [-8.001, -2.376, -12.252], [-4.582, 4.866, -12.231], [-1.445, 1.391, -12.233], [-8.025, 1.902, -12.218], [-8.032, -0.29, -11.224], [-2.522, 3.414, -11.176], [-3.499, -0.065, -11.171], [-9.878, 3.21, -11.02], [-6.165, 3.195, -11.012], [-5.877, 0.514, -10.498], [-0.149, 3.993, -10.492], [-8.021, 0.017, -8.681], [-2.06, 3.502, -8.672], [-3.953, 0.026, -8.669], [-10.011, -3.419, -8.583], [-6.035, 3.532, -8.579], [-5.997, 1.211, -7.812], [-0.013, 4.687, -7.814], [-1.992, 1.212, -7.795], [-4.02, 4.687, -7.794], [-8.024, -2.266, -7.773], [-8.027, -2.317, -5.325], [-4.013, 4.634, -5.325], [-6.02, 1.158, -5.325], [0.0, 4.634, -5.325], [-2.007, 1.158, -5.325], [-6.02, -1.158, -4.506], [-2.007, 5.793, -4.506], [-4.013, 2.317, -4.506], [-8.027, 2.317, -4.506], [0.0, 2.317, -4.506], [-6.02, -1.158, -2.048], [-2.007, 5.793, -2.048], [-4.013, 2.317, -2.048], [-8.027, 2.317, -2.048], [0.0, 2.317, -2.048], [-4.013, 0.0, -1.229], [0.0, 6.951, -1.229], [-2.007, 3.476, -1.229], [-6.02, 3.476, -1.229], [-8.027, 0.0, -1.229], [-4.013, 0.0, 1.229], [0.0, 6.951, 1.229], [-2.007, 3.476, 1.229], [-6.02, 3.476, 1.229], [-8.027, 0.0, 1.229], [-2.007, 1.158, 2.048], [-8.027, -2.317, 2.048], [0.0, 4.634, 2.048], [-4.013, 4.634, 2.048], [-6.02, 1.158, 2.048], [-2.007, 1.158, 4.506], [-8.027, -2.317, 4.506], [0.0, 4.634, 4.506], [-4.013, 4.634, 4.506], [-6.02, 1.158, 4.506], [0.0, 2.317, 5.325], [-6.02, -1.158, 5.325], [-8.027, 2.317, 5.325], [-2.007, 5.793, 5.325], [-4.013, 2.317, 5.325], [-6.025, -1.212, 7.773], [-10.027, -1.213, 7.795], [-2.023, 5.738, 7.795], [-8.052, 2.26, 7.815], [-4.003, 2.261, 7.816], [-4.038, -0.06, 8.58], [-8.013, -0.061, 8.582], [-1.956, 3.448, 8.668], [-0.064, 6.924, 8.666], [-6.028, 3.457, 8.679], [-8.168, 2.964, 10.481], [-3.869, 2.961, 10.485], [-4.165, 0.276, 11.019], [-7.879, 0.273, 11.021], [-1.498, 3.552, 11.174], [-0.511, 0.076, 11.169], [-6.02, 3.775, 11.219], [-6.022, 1.582, 12.213], [-9.48, -1.378, 12.241], [-2.571, 5.568, 12.241], [-6.02, -1.093, 12.256], [-2.356, 1.479, 12.307], [-9.686, 1.484, 12.307], [-7.743, 3.556, 13.542], [-4.303, 3.554, 13.554], [-7.705, 0.112, 13.852], [-4.339, 0.116, 13.85], [-0.977, -0.002, 13.91], [-1.029, 3.48, 13.921], [-6.034, 1.947, 14.914], [-6.029, -1.798, 14.907], [-9.296, -1.717, 14.993], [-2.747, 5.235, 14.994], [-2.746, 1.847, 15.016], [-9.289, 1.845, 15.016], [-0.948, 3.55, 16.503], [-4.369, 3.548, 16.477], [-7.685, 3.55, 16.483], [-1.06, 0.07, 16.488], [-4.45, 0.067, 16.45], [-7.593, 0.062, 16.469], [-2.678, 5.279, 17.814], [-6.034, -1.701, 17.796], [-9.356, -1.701, 17.824], [-2.674, 1.804, 17.815], [-6.033, 1.835, 17.805], [-9.35, 1.83, 17.832], [-0.906, 3.553, 19.185], [-4.288, 3.535, 19.144], [-7.707, 3.541, 19.151], [-0.988, 0.056, 19.154], [-4.407, 0.067, 19.134], [-7.793, 0.073, 19.166]]}, "structure_relaxed_in_r2scan": {"lattice_angstrom": [[0.0, 6.951, 0.0], [-10.033, -3.476, 0.0], [-1.343, -3.338, 35.565]], "species": ["Pd", "Pd", "Pd", "Pd", "Pd", "Pd", "Ti", "Ti", "Ti", "Ti", "Ti", "Ti", "Pd", "Pd", "Pd", "Pd", "Pd", "Pd", "Ge", "Ge", "Ge", "Ge", "Ge", "Pd", "Pd", "Ge", "Ge", "Ge", "Ge", "Ge", "Ge", "Ge", "Ge", "Ge", "Ge", "Ge", "Ge", "Ge", "Ge", "Ge", "Ge", "Ge", "Ge", "Ge", "Ge", "Ge", "Ge", "Ge", "Ge", "Ge", "Ge", "Ge", "Ge", "Ge", "Ge", "Ge", "Ge", "Ge", "Ge", "Ge", "Ge", "Ge", "Ge", "Ge", "Ge", "Ge", "Ge", "Ge", "Ge", "Ge", "Ge", "Ge", "Ge", "Ge", "Ge", "Ge", "Ge", "Ge", "Ge", "Ge", "Ge", "Ge", "Ge", "Ge", "Ge", "Pd", "Pd", "Ge", "Ge", "Ge", "Ge", "Ge", "Pd", "Pd", "Pd", "Pd", "Pd", "Pd", "Ti", "Ti", "Ti", "Ti", "Ti", "Ti", "Pd", "Pd", "Pd", "Pd", "Pd", "Pd", "Pd", "Pd", "Pd", "Pd", "Pd", "Pd", "Ti", "Ti", "Ti", "Ti", "Ti", "Ti", "Pd", "Pd", "Pd", "Pd", "Pd", "Pd"], "cartesian_positions_angstrom": [[-4.718, 1.662, -14.998], [-1.27, 5.123, -14.985], [-4.727, 5.158, -14.975], [-1.3, 1.696, -14.966], [-8.004, -1.703, -14.883], [-8.025, 1.575, -14.906], [-3.07, -0.019, -13.87], [-2.947, 3.47, -13.873], [-6.312, 3.366, -13.809], [-9.733, 3.38, -13.804], [-9.708, -0.089, -13.556], [-6.326, -0.075, -13.556], [-1.64, 5.491, -12.28], [-4.37, 2.017, -12.289], [-8.009, -2.352, -12.232], [-4.542, 4.885, -12.22], [-1.476, 1.399, -12.217], [-8.041, 1.921, -12.212], [-8.028, -0.267, -11.204], [-2.545, 3.429, -11.158], [-3.462, -0.039, -11.15], [-9.873, 3.256, -11.03], [-6.173, 3.216, -11.032], [-5.854, 0.48, -10.492], [-0.164, 3.956, -10.475], [-8.021, 0.022, -8.662], [-2.062, 3.504, -8.67], [-3.948, 0.028, -8.668], [-10.013, -3.403, -8.602], [-6.032, 3.547, -8.607], [-5.993, 1.224, -7.816], [-0.012, 4.701, -7.815], [-1.988, 1.213, -7.792], [-4.021, 4.687, -7.796], [-8.021, -2.266, -7.769], [-8.027, -2.317, -5.325], [-4.013, 4.634, -5.325], [-6.02, 1.158, -5.325], [0.0, 4.634, -5.325], [-2.007, 1.158, -5.325], [-6.02, -1.158, -4.506], [-2.007, 5.793, -4.506], [-4.013, 2.317, -4.506], [-8.027, 2.317, -4.506], [0.0, 2.317, -4.506], [-6.02, -1.158, -2.048], [-2.007, 5.793, -2.048], [-4.013, 2.317, -2.048], [-8.027, 2.317, -2.048], [0.0, 2.317, -2.048], [-4.013, 0.0, -1.229], [0.0, 6.951, -1.229], [-2.007, 3.476, -1.229], [-6.02, 3.476, -1.229], [-8.027, 0.0, -1.229], [-4.013, 0.0, 1.229], [0.0, 6.951, 1.229], [-2.007, 3.476, 1.229], [-6.02, 3.476, 1.229], [-8.027, 0.0, 1.229], [-2.007, 1.158, 2.048], [-8.027, -2.317, 2.048], [0.0, 4.634, 2.048], [-4.013, 4.634, 2.048], [-6.02, 1.158, 2.048], [-2.007, 1.158, 4.506], [-8.027, -2.317, 4.506], [0.0, 4.634, 4.506], [-4.013, 4.634, 4.506], [-6.02, 1.158, 4.506], [0.0, 2.317, 5.325], [-6.02, -1.158, 5.325], [-8.027, 2.317, 5.325], [-2.007, 5.793, 5.325], [-4.013, 2.317, 5.325], [-6.021, -1.208, 7.771], [-10.021, -1.21, 7.796], [-2.021, 5.74, 7.794], [-8.048, 2.253, 7.816], [-3.996, 2.25, 7.815], [-4.029, -0.072, 8.604], [-8.01, -0.07, 8.607], [-1.947, 3.449, 8.67], [-0.06, 6.924, 8.67], [-6.02, 3.455, 8.662], [-8.184, 3.001, 10.491], [-3.843, 2.994, 10.474], [-4.166, 0.224, 11.035], [-7.867, 0.266, 11.033], [-1.463, 3.53, 11.16], [-0.543, 0.047, 11.154], [-6.009, 3.749, 11.206], [-6.0, 1.561, 12.216], [-9.496, -1.401, 12.226], [-2.526, 5.56, 12.226], [-6.039, -1.118, 12.239], [-2.363, 1.468, 12.286], [-9.666, 1.466, 12.294], [-7.711, 3.561, 13.562], [-4.331, 3.572, 13.564], [-7.728, 0.117, 13.818], [-4.307, 0.104, 13.808], [-0.935, 0.026, 13.878], [-1.058, 3.491, 13.88], [-6.017, 1.909, 14.912], [-6.03, -1.765, 14.891], [-9.315, -1.674, 14.983], [-2.711, 5.262, 14.974], [-2.731, 1.834, 14.992], [-9.318, 1.823, 15.005], [-0.97, 3.546, 16.477], [-4.356, 3.559, 16.439], [-7.695, 3.551, 16.444], [-1.046, 0.076, 16.46], [-4.418, 0.061, 16.421], [-7.602, 0.073, 16.445], [-2.675, 5.285, 17.788], [-6.035, -1.687, 17.758], [-9.355, -1.694, 17.803], [-2.673, 1.809, 17.788], [-6.027, 1.838, 17.773], [-9.344, 1.832, 17.818], [-0.931, 3.565, 19.155], [-4.301, 3.54, 19.116], [-7.685, 3.549, 19.134], [-0.993, 0.056, 19.138], [-4.377, 0.078, 19.099], [-7.779, 0.069, 19.132]]}}], "notes_on_the_results": {"notes": ["a negative interface energy may mean that the two crystals gain by reacting, or may come from where a free chemical potential was put in its range. The barrier is that of the arrangements found, and another search could give a different one", "the search could add or remove atoms at the chemical potentials given, as if from a reservoir, and the interface energy includes what that gained; had the two crystals been their only source, with pure elements left over, the same cells would give 0.58 J/m², or less if those elements reacted in turn"]}, "run_times": ["structure search with the learned potential PET-MAD (128 atoms): 1,102 s on 16 vCPUs (AMD EPYC).", "r²SCAN relaxation in our DFT code (128 atoms): 156 s on 16 vCPUs (AMD EPYC).", "r²SCAN single point in our DFT code (128 atoms): 1,556 s on 16 vCPUs (Intel Xeon)."]}